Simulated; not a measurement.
{"formula": "CoNi2Rh", "space_group": "I-4m2", "property": "magnetocrystalline anisotropy and orbital moments", "method": {"name": "r²SCAN with spin–orbit coupling, in the projected form, by second variation, summed by tetrahedra", "program": "dft", "known_error": "On 20 ferromagnetic metals in our tests, given their measured structures and orders, it had the measured easy direction for 16 and the anisotropy constant within a factor of two for 10, but another order can reverse its sign. r²SCAN has no unique form for spins that can tilt. On 60 random magnets with small cells, in the DFT code but with smearing, older PAW data and coarser k-meshes, the spin–orbit part in its multicollinear form, which we trust less, differed from the projected form's by a median of 21%, and had the other sign for 6. In the projected form, second variation came within 10% of self-consistent runs for 56 of the 58 of those that had both."}, "notes": ["The anisotropy field is 2K/M, the magnetic hardness is √(K/μ₀M²), and the bound on the energy product is for a coercivity as large as that field.", "The anisotropy is for 0 K, and includes the dipolar energy. We haven't tested the orbital moments against measurements.", "An element's sites are numbered as they come in the structure.", "The remaining notes are on the crystal's structure and ground state.", "r²SCAN can give a metal moments that are too large, or that the real one lacks, and can choose the wrong order."], "caution": "Some of these results are doubtful; see the notes after them.", "values": {"anisotropy_constant_MJ_per_m3": 0.4, "anisotropy_energy_meV_per_magnetic_atom": 0.038, "easy_axis": "c", "direction_is_clear_of_the_k_point_error": true, "anisotropy_field_T": 0.88, "magnetic_hardness_parameter": 0.62, "bound_on_the_energy_product_kJ_per_m3": 257, "spin_magnetisation_T": 1.14, "orbital_moments_μB": {"spins along c": {"Co": 0.088, "Ni1": 0.045, "Ni2": 0.049, "Rh": 0.053}, "spins along a": {"Co": 0.086, "Ni1": 0.053, "Ni2": 0.058, "Rh": 0.059}}}, "structure": {"cell": {"a": 3.655, "c": 6.972}, "sites": [["Co", "2a", 0, 0, 0], ["Ni", "2b", 0, 0, 0.5], ["Ni", "2c", 0, 0.5, 0.25], ["Rh", "2d", 0, 0.5, 0.75]], "relaxed_in": "r²SCAN", "starting_structure": "a calculated one from the Alexandria database"}, "ground_state": {"method": "r²SCAN", "program": "dft", "energy_above_hull_meV_per_atom": 0, "magnetic_order": "ferromagnetic"}, "notes_on_the_results": {"notes": ["Spin–orbit coupling is added to the collinear state by second variation. In r²SCAN the spin moments within atomic spheres are Co 2.16, Ni1 0.85, Ni2 0.92, Rh 0.90 μB. The magnetic atoms are taken to be those of Co, Ni1 and Ni2.", "The easy axis is c. Spins at right angles to it, along a, cost 0.0384 meV per magnetic atom more, so K = 0.397 MJ/m³, to within about 0.055 from the k-points and how they are summed.", "In meV per magnetic atom, the energy along a less that along c is made of +0.0297 from spin–orbit coupling in second variation with smearing, +0.0088 from removing the smearing and −0.0001 from the dipolar fields between the atoms (without a sample's shape). Half the change in each element's spin–orbit energy is Co −0.0003, Ni −0.0910, Rh +0.1225. That splits what two elements cause together equally between them, and would add up to the first part if second order were exact.", "Orbital moments are means over a site's atoms, projected on orthogonalised (Löwdin) atomic orbitals, in second variation, and positive where parallel to the atom's spin.", "The elements' parts nearly cancel, so second variation may be far off a self-consistent result.", "The dipolar part is summed over the spin density of the run without spin–orbit coupling. It leaves out each atom's field on itself, taking an atom to be all the points that lie nearest to it. With touching spheres as the atoms, it would be +0.0000 meV per magnetic atom, in place of −0.0001.", "In its projected form, r²SCAN sees the spin density only along the direction that is being tested, so a tilt of the spins away from that direction has no exchange field.", "The finest k-mesh has 6,912 points. The directions' energies are summed on it by tetrahedra, which have no smearing but converge more slowly with the k-mesh. The density, the spin and orbital moments and the elements' shares have a Gaussian smearing of 0.1 eV. The PAW data and the cutoff, of 561 eV, are the defaults of the DFT code.", "The remaining notes are on the crystal's structure and ground state.", "The ground state leaves out spin–orbit coupling, which is strong on Rh, and can change or remove the moments, and with them the order and any gap."]}, "run_times": {"this_property": ["r²SCAN single point (4 atoms, 864 k-points, spin-polarised): 11 s on 4 vCPUs (Intel Xeon).", "NumPy and SciPy, dipolar sum over the spin density: 1 s on 4 vCPUs (Intel Xeon).", "r²SCAN single point with force-theorem magnetic anisotropy, continued from the converged state (4 atoms, 864 k-points, 6,912-point k-mesh for the non-self-consistent bands, spin-polarised): 88 s on 4 vCPUs (Intel Xeon).", "Together these used 6.7 vCPU-minutes."]}}